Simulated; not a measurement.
{"formula": "Ca3Ga2P4", "space_group": "C2/c", "property": "band gap under pressure", "method": {"name": "r²SCAN, from cells of slightly less and more volume with the shape and atoms relaxed, at 0 K", "program": "dft", "known_error": "In our tests of r²SCAN on nine mostly stiff crystals without moments, the gap's dE/d ln V was on average 1.0 eV from the measured one and its dE/dP 7 meV per GPa, though a soft crystal's error per GPa can be many times that."}, "notes": ["The remaining notes are on the crystal's structure and ground state.", "The gap in r²SCAN is typically 20 to 30% too narrow, by our tests."], "values": {"gap_slope_with_pressure_meV_per_GPa": -19.5, "gap_slope_with_log_volume_eV": 1.16, "least_direct_gap_slope_with_log_volume_eV": 2.02, "hydrostatic_bulk_modulus_GPa": 59.7}, "structure": {"cell": {"a": 12.619, "b": 9.851, "c": 6.454, "beta": 91.02}, "sites": [["Ca", "4e", 0, 0.1004, 0.25], ["Ca", "8f", 0.1215, 0.3728, 0.9759], ["Ga", "8f", 0.2026, 0.1213, 0.5918], ["P", "8f", 0.1141, 0.3279, 0.4785], ["P", "8f", 0.1539, 0.088, 0.9382]], "relaxed_in": "r²SCAN", "starting_structure": "a calculated one from the Materials Project"}, "ground_state": {"method": "r²SCAN", "program": "dft", "energy_above_hull_meV_per_atom": 0, "band_gap_eV": 1.31, "magnetic_order": "none"}, "notes_on_the_results": {"notes": ["With 2% less and more volume (steps of 0.02 in ln V), and the shape and atoms relaxed, the pressure changes by +1.24 and −1.14 GPa, which is a bulk modulus of 59.7 GPa. Each 1% of volume changes a by 0.31%, b by 0.26% and c by 0.44%, and the angles too.", "The r²SCAN gap changes by −25 meV when squeezed and by +21 meV when stretched, so dE/d ln V is 1.16 eV and dE/dP is −19.5 meV per GPa.", "The least direct gap changes by −41 meV when squeezed and by +39 meV when stretched, so its dE/d ln V is 2.02 eV and its dE/dP is −33.9 meV per GPa."]}, "run_times": {"this_property": ["r²SCAN relaxation in a fixed cell, 7 runs (18 atoms, 90 k-points): from 11 s (2 steps) to 25 s (5 steps) on 16 vCPUs (AMD EPYC), summing to 2.0 min.", "r²SCAN single point with band energies, 3 runs (18 atoms, 24 k-points, bands at 44 k-points): 8 to 9 s each on 16 vCPUs (AMD EPYC), summing to 26 s.", "Together these used 40 vCPU-minutes."]}}